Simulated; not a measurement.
{"formula": "MnHf3N4", "space_group": "I4/mmm", "property": "altermagnetism and spin splitting", "method": {"name": "r²SCAN", "program": "dft", "known_error": "Its classing of a given order agreed with a second analysis for all 137 antiferromagnets in our tests, so it is as sure as the calculated order and structure."}, "notes": ["The values leave out spin–orbit coupling.", "The remaining notes are on the crystal's structure and ground state.", "r²SCAN can give a metal moments that are too large, or that the real one lacks, and can choose the wrong order."], "values": {"is_altermagnet": false, "largest_spin_moment_within_a_sphere_μB": 3.96}, "structure": {"cell": {"a": 4.488, "c": 9.054}, "sites": [["Mn", "2a", 0, 0, 0], ["Hf", "2b", 0, 0, 0.5], ["Hf", "4d", 0, 0.5, 0.25], ["N", "4c", 0, 0.5, 0], ["N", "4e", 0, 0, 0.2534]], "relaxed_in": "r²SCAN", "starting_structure": "a calculated one from the Alexandria database"}, "ground_state": {"method": "r²SCAN", "program": "dft", "energy_above_hull_meV_per_atom": 19, "magnetic_order": "antiferromagnetic"}, "notes_on_the_results": {"notes": ["In the calculated order, spins are opposed in all of the Mn–Mn pairs at 4.49 Å and in half at 5.53 Å. The real crystal's pattern can be another.", "It isn't an altermagnet, since a translation takes one spin's atoms to the other's, which makes the two spins' bands the same at every k-point. None of the orders that were searched is one."]}}